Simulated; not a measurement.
{"formula": "Ta2NbO7F", "space_group": "Cmmm", "property": "large polarons", "method": {"name": "r²SCAN, by Fröhlich's model and Feynman's solution of it, from the band masses, the Born charges and the vibrations at Γ", "program": "dft", "known_error": "In our tests on six simple semiconductors and halides, the electrons' coupling lay within 20% of the value that follows from measurements in five (listed by Devreese, arXiv:cond-mat/0004497) and was half of it in CuCl (whose measured phonon we took from memory), and holes, edges of d or f bands and compounds of Pb, Bi or Po weren't tested."}, "notes": ["Spin–orbit coupling is left out. Where an edge is made of the levels of Ta, other than s levels, it can change that carrier's mass severalfold, and the other values change with the mass.", "Masses are in electron masses, at the polar phonons' energy from each band edge, and α is the Fröhlich coupling. The model leaves out short-range forces, which can trap a carrier whatever its α.", "Here k is in the reciprocal vectors of the cell that is given.", "The remaining notes are on the crystal's structure and ground state.", "The gap in r²SCAN is typically 20 to 30% too narrow, by our tests."], "caution": "Some of these results are doubtful; see the notes after them.", "values": {"electron_frohlich_coupling": null, "electron_polaron_binding_meV": null, "electron_polaron_mass_m_e": null, "hole_frohlich_coupling": null, "hole_polaron_binding_meV": null, "hole_polaron_mass_m_e": null, "mean_longitudinal_polar_phonon_meV": null}, "structure": {"cell": {"a": 6.445, "b": 10.713, "c": 3.842}, "sites": [["Ta", "4i", 0, 0.3019, 0], ["Nb", "2a", 0, 0, 0], ["O", "2d", 0, 0, 0.5], ["O", "4j", 0, 0.3147, 0.5], ["O", "8p", 0.1913, 0.1464, 0], ["F", "2b", 0.5, 0, 0]], "relaxed_in": "r²SCAN", "starting_structure": "a calculated one, made by putting other elements into a structure from the Materials Project or the Crystallography Open Database and relaxing it with the learned potential PET-OMat"}, "ground_state": {"method": "r²SCAN", "program": "dft", "energy_above_hull_meV_per_atom": 11, "magnetic_order": "none"}, "notes_on_the_results": {"notes": ["A vibration at Γ is imaginary, at 194i cm⁻¹, so the crystal would distort. That vibration's kinetic energy is 67% Nb and 32% O.", "ε∞ is 5.41. What follows is for the undistorted crystal, and leaves out any vibration that stays imaginary with the long wave's own field. By the others, 1/ε∞ − 1/ε₀, as a mean over directions, is 0.183. The longitudinal polar modes that screen most lie between 39 and 114 meV. Of all this, only ε∞ counts as a value.", "Electrons, at the zone-boundary point k = (0, 1, 0): the conductivity mass is 0.51, and α uses ⟨√m⟩² = 0.60. Summed over the polar modes, α is 1.93, and with a mean phonon of 80 meV the length √(ħ/2mω) is 8.9 Å. The polaron is bound by 158 meV, and its mass is 0.79. With the band's anisotropy, the coupling is taken to add to the polaron's mass as α = 2.25 would in a round band. By direction and band, the masses run from about 0.26 to 1.7 or more, so one mass stands for them only roughly. Another valley at the zone-boundary point k = (0.5, 0.5, 0), 0.10 eV further from the gap, is left out. None of these numbers for the electrons counts as a value, since the crystal would distort.", "Holes, at the zone-boundary point k = (0, 1, 0.5): the conductivity mass is 1.9, and α uses ⟨√m⟩² = 2.0. Summed over the polar modes, α is 3.48, and with a mean phonon of 81 meV the length √(ħ/2mω) is 4.8 Å. The polaron is bound by 296 meV, and its mass is 4.4. By direction and band, the masses run from about 1.3 to 4.5 or more, so one mass stands for them only roughly. So heavy a carrier, with so short a length, may really be a small polaron, which this model doesn't describe. None of these numbers for the holes counts as a value, since the crystal would distort, and since in r²SCAN another valley at a point near k = (0.33, 0, 0.5), or a flat stretch of the band, lies within 0.05 eV of their edge, and the model leaves that out."]}, "run_times": {"this_property": ["r²SCAN DFPT Γ-point phonons, permittivity and Born charges with their ground state (11 atoms, 120 k-points, further k-points of its own for the field's response): 29 s on 16 vCPUs (AMD EPYC).", "r²SCAN single point with band energies, 8 runs (11 atoms, 72 k-points): from 7 s (bands at 15 k-points) to 12 s (bands at 56 k-points) on 4 vCPUs (AMD EPYC), summing to 67 s.", "Together these used 12 vCPU-minutes."]}}